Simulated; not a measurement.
{"material": "amorphous Ti₅₀Ta₃₀Zr₂₀ oxide", "nominal_atomic_percent": {"O": 68.25, "Ta": 9.52, "Ti": 15.87, "Zr": 6.35}, "how_its_cells_were_made": "The learned potential PET-MAD-S 1.6 cooled 6 melts of about 101 atoms (starting temperature 3600 to 4300 K) at 79 to 94 K/ps, with its pressure corrected to DFT's, to 45% of their starting temperature, and then to 300 K in a few ps. VASP, in r²SCAN+rVV10 without spin, then relaxed each glass's atoms and volume at 0 K. Springs kept the hot anions from pairing. So fast a quench leaves more disorder than a real glass has, and the composition may really crystallise or unmix.", "cell": "Number 4 of 6. One cell's values scatter about the glass's.", "atoms_in_the_cell": {"O": 66, "Ta": 8, "Ti": 16, "Zr": 7}, "structure": {"method": "A learned potential's quench, last relaxed in r²SCAN+rVV10 by our DFT code.", "cubic_cell_side_angstrom": 10.441, "positions_angstrom": {"O": [[7.48, 2.24, 6.68], [2.32, 9.97, 3.46], [0.92, 5.09, 8.89], [8.66, 10.41, 6.34], [9.57, 3.48, 8.09], [8.39, 9.31, 9.27], [9.66, 6.18, 0.42], [2.99, 6.09, 6.71], [2.52, 3.59, 5.99], [9.01, 4.35, 2.47], [7.68, 1.1, 9.03], [5.52, 7.66, 2.44], [0.3, 4.8, 6.2], [5.99, 10.19, 6.63], [10.35, 0.38, 3.75], [10.39, 3.22, 0.3], [0.26, 8.33, 3.24], [4.87, 3.16, 2.14], [2.64, 7.14, 9.37], [8.06, 7.05, 3.13], [7.34, 9.92, 1.21], [4.4, 9.7, 1.41], [1.45, 10.11, 0.15], [9.84, 8.93, 0.91], [5.6, 5.6, 7.96], [5.53, 5.91, 4.42], [2.19, 8.4, 1.53], [4.26, 5.49, 0.61], [3.24, 0.95, 9.89], [2.65, 3.27, 0.39], [9.99, 0.92, 1.33], [8.01, 2.11, 4.2], [3.13, 0.57, 5.92], [5.24, 7.63, 6.15], [2.7, 8.33, 5.61], [3.04, 2.01, 4.04], [10.16, 0.95, 9.3], [0.46, 1.97, 6.32], [6.67, 8.05, 8.18], [0.36, 8.11, 8.77], [3.18, 7.01, 3.3], [0.55, 3.0, 3.78], [0.1, 7.37, 6.15], [5.46, 10.0, 9.56], [1.83, 1.41, 1.83], [3.24, 4.3, 8.54], [4.45, 1.99, 7.45], [7.65, 9.59, 4.22], [8.15, 7.48, 5.69], [3.29, 9.12, 7.96], [8.0, 4.78, 5.61], [7.36, 7.22, 0.34], [7.72, 2.1, 1.29], [1.57, 5.75, 1.2], [0.75, 9.85, 5.97], [7.76, 4.47, 10.35], [8.8, 6.11, 8.3], [4.9, 9.32, 4.3], [5.53, 2.88, 9.93], [5.18, 3.93, 5.8], [5.67, 1.7, 4.86], [6.5, 4.99, 2.0], [2.87, 4.45, 3.25], [1.73, 2.34, 8.57], [4.95, 7.75, 10.13], [0.61, 5.83, 3.85]], "Ta": [[8.19, 5.88, 1.75], [0.82, 9.89, 2.07], [2.65, 5.41, 10.11], [9.58, 4.52, 9.68], [1.26, 1.63, 10.38], [9.16, 6.02, 6.48], [3.9, 2.55, 9.09], [4.09, 9.36, 6.17]], "Ti": [[6.48, 3.33, 0.94], [3.1, 2.77, 2.38], [6.23, 6.76, 9.23], [8.58, 0.31, 0.09], [1.46, 6.87, 2.62], [7.16, 0.53, 5.29], [3.67, 8.88, 2.91], [1.38, 3.77, 7.46], [9.48, 7.92, 9.9], [4.09, 2.32, 5.61], [1.35, 4.35, 4.56], [6.74, 9.94, 8.38], [6.04, 8.73, 0.95], [1.32, 0.84, 5.08], [4.74, 5.8, 6.37], [6.94, 3.3, 5.39]], "Zr": [[6.45, 7.77, 4.4], [9.65, 8.95, 4.99], [9.33, 2.37, 2.73], [4.59, 5.52, 2.66], [3.34, 9.23, 10.06], [9.3, 1.52, 7.57], [1.83, 7.64, 7.36]]}}, "density": {"method": "The volume that VASP's r²SCAN+rVV10 gave after the learned potential's quench.", "known_error": "It was 4% from the measured density (root mean square) in 45 oxide glasses and dense films.", "g_per_cm3": 5.7}, "thermal_conductivity": {"method": "Calculated by the harmonic theory of Allen and Feldman, in r²SCAN+rVV10 without spin, by our plane-wave PAW DFT code. That relaxed the cell's atoms again at its volume, to 0.003 eV/Å, and found its force constants by perturbation theory, at 500 eV and Γ. They were interpolated to 4×4×4 wavevectors, with the long-ranged forces of the Born charges. A mode's diffusivity sums its couplings to the others by the heat flux, and we gave that sum's delta function a Gaussian's standard deviation of 1.2 meV, which is four spacings of the lower half of the modes. The modes have Bose–Einstein statistics, and the structure is frozen at every temperature. Anharmonicity, the long free paths of sound waves, any electrons' heat and a film's interfaces are left out.", "known_error": "It usually reads low, and it failed its check on films. For about 55 bulk oxide glasses at room temperature, it gave a median 0.8 of the measured value, and 0.65 to 1.1 for eight in ten. About a quarter of those were measured as diffusivities, which we multiplied by our own heat capacities. For 19 oxide and nitride films the median was 0.8 too, but that range was 0.5 to 1.6, and it predicted the changes between one laboratory's films no better than assuming none. In–Zn and In–Ga–Zn oxides read 0.45 to 0.75, and no oxide of Hf or Zr could be checked. Other temperatures are nearly unchecked, and the cold values can be much lower still, as Si₃N₄'s was at 100 K.", "at_300_k_w_per_m_k": 0.98, "along_x_y_and_z_at_300_k_w_per_m_k": [1.03, 0.965, 0.944], "by_temperature_w_per_m_k": {"100 K": 0.436, "150 K": 0.636, "200 K": 0.787, "250 K": 0.899, "300 K": 0.98, "400 K": 1.09, "500 K": 1.15, "600 K": 1.18}}, "dielectric_response": {"method": "Perturbation theory in r²SCAN+rVV10 by our DFT code, on a shifted 2×2×2 mesh, with the ions' part from the harmonic modes at Γ. One soft mode can dominate that part in a cell.", "known_error": "These weren't themselves checked against measurements. In 356 oxide cells both constants were a median 2% above those of a method in VASP, whose static constant erred by about 25% against measured oxides. That one was 1.6 to 1.8 times too high for five of nine films with much La or Zr, and only 0.4 to 0.6 of the four highest measured constants, those of Nb₂O₅, SrTa₂O₆, LaLuO₃ and a bismuth borate.", "electronic_dielectric_constant": 5.15, "static_dielectric_constant": 27.9, "mean_born_charges_e": {"O": -2.57, "Ta": 6.24, "Ti": 5.0, "Zr": 5.7}}, "run_times": ["r²SCAN+rVV10 relaxation, perturbation theory with a field and Allen–Feldman sums in our DFT code (97 atoms): 508 s on 16 vCPUs (AMD EPYC)."]}